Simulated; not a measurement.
{"formula": "BaFeSi4O10", "space_group": "P4/ncc", "property": "relaxed structure and ground state", "method": {"name": "vdW-DF3-opt2", "program": "VASP 6.6.1", "in_general": "The crystal is relaxed with density functional theory in VASP, a plane-wave PAW code, using vdW-DF3-opt2, a nonlocal van der Waals functional, with spin. DFT starts from a learned potential's guess (PET-MAD or PET-OMat) where that lies near the starting structure, and from the starting structure too where the guess goes far. A few collinear magnetic orders are tried wherever a moment survives, and the relaxation keeps the starting symmetry unless such an order lowers it. All this is at 0 K, for perfectly ordered crystals, without zero-point energy, spin–orbit coupling or a Hubbard U. VASP gives the energies, forces and stresses, and our own optimiser moves the atoms and the cell, with the stress corrected for the finite cutoff.", "caveats": ["This functional's exchange is a GGA's, which makes a magnetic insulator's gap far too narrow, or closes it. In our test rev-vdW-DF2 gave NiCl₂ 1.0 eV, where HSE06 gave 4.2."]}, "notes": ["This functional's exchange is a GGA's, which makes a magnetic insulator's gap far too narrow, or closes it. In our test rev-vdW-DF2 gave NiCl₂ 1.0 eV, where HSE06 gave 4.2."], "values": {"volume_Å3_per_atom": 14.4, "density_g_per_cm3": 3.36, "formation_energy_eV_per_atom": -2.744, "band_gap_eV": 1.2, "least_direct_gap_eV": 1.2, "magnetic_order": "antiferromagnetic", "net_spin_moment_μB_per_formula_unit": 0.0, "largest_atomic_spin_moment_μB": 3.31}, "structure": {"origin_choice": 2, "cell": {"a": 7.544, "c": 16.193}, "sites": [["Ba", "4b", 0.75, 0.25, 0], ["Fe", "4c", 0.25, 0.25, 0.0898], ["Si", "16g", 0.0158, 0.066, 0.3463], ["O", "8f", 0.53, 0.47, 0.25], ["O", "16g", 0.0008, 0.2196, 0.8646], ["O", "16g", 0.0244, 0.1172, 0.0892]], "relaxed_in": "vdW-DF3-opt2", "starting_structure": "a measured one from the Crystallography Open Database", "before_relaxation": {"space_group": "P4/ncc", "origin_choice": 2, "cell": {"a": 7.516, "c": 16.077}, "sites": [["Ba", "4b", 0.75, 0.25, 0], ["Fe", "4c", 0.25, 0.25, 0.092], ["Si", "16g", 0.0191, 0.0646, 0.3452], ["O", "8f", 0.5258, 0.4742, 0.25], ["O", "16g", 0.0025, 0.2223, 0.8623], ["O", "16g", 0.0254, 0.1085, 0.09]]}}, "measured": ["Measured at an unlisted temperature: a = 7.516 Å and c = 16.077 Å (Hazen and Burnham, American Mineralogist 59, 1166, 1974; COD 9000418). The relaxed volume is 1.5% larger. In the measured cell, the relaxed fractional coordinates put every atom within 0.07 Å of its measured place."], "notes_on_the_results": {"notes": ["Relaxed BaFeSi₄O₁₀: space group P4/ncc, 64 atoms in the primitive cell, 14.40 Å³ per atom, 3.36 g/cm³", "Neighbours: Ba has 8 O (4 at 2.72 and 4 at 2.90 Å) [4 more O at 3.56 Å]. Fe has 4 O at 1.98 Å [FeO₄ square]. Si has 4 O at 1.60 to 1.65 Å [SiO₄ tetrahedron, angles 105 to 115°]. O1 has 2 Si at 1.62 Å (176° apart). O2 has 2 Si at 1.64 and 1.65 Å (150° apart) and 1 Ba at 2.90 Å. O3 has 1 Si at 1.60 Å, 1 Fe at 1.98 Å (Si–O–Fe 133°) and 1 Ba at 2.72 Å. The shortest Si–Si distance is 3.18 Å, Fe–Si 3.28 Å and Ba–Si 3.49 Å.", "Formation energy: −2.744 eV per atom, from bcc Ba (space group Im-3m), ferromagnetic bcc Fe (space group Im-3m), Si (space group Fd-3m) and O₂ molecules.", "Magnetism: undecided, since the lowest states are too close to rank with confidence. One has a net moment of 4.0 μB per formula unit, and the results here are for another, which is antiferromagnetic, with no net moment. Spins are parallel out to 6.08 Å, and opposed in all of the Fe–Fe pairs at 7.44 Å and in none at 7.54 Å. The spins form (001) layers 2.9 to 5.2 Å apart, two up and two down. The moments within atomic spheres, whose radii are about 0.4 of each atom's shortest bond and so grow with it, are Fe ±3.31, O3 ±0.06 μB. With these spins parallel, the net moment is 4.00 μB per formula unit, which counts the spin outside the spheres too. A doubled cell would be over our limit of 80 atoms, so spins that are one cell apart were parallel in every start.", "This is the lowest state found from five collinear starts. On the structure relaxed from parallel spins, rougher runs with fewer k-points give the states these energies in meV per Fe, by the share of Fe–Fe pairs that are opposed: this order (none at 6.08 Å and all at 7.44 Å), −0.2; parallel, 0; all at 6.08 Å and all at 7.44 Å, +0.1; all at 6.08 Å and none at 7.44 Å, +0.2. With the full k-points, and relaxed only where that promised a gain, this state lies 0.2 meV per Fe below parallel spins. Relaxing this order promised next to no gain, so its structure is the one to which the parallel start relaxed. The list leaves out the state without moments, which lies at +1753.", "Band gap (vdW-DF3-opt2): 1.20 eV, direct, at a point near k = (0.38, 0.21, 0.25). The valence bands are as high at M, to within 0.01 eV. The conduction bands are as low at X, to within 0.01 eV. Here k is in the reciprocal axes of the conventional cell."]}, "run_times": {"this_calculation": ["The learned potential PET-OMat, first guess at the structure, which DFT may not use (64 atoms): 10 s on 4 vCPUs (AMD EPYC).", "VASP, vdW-DF3-opt2 single point, 8 runs (64 atoms): from 4.1 min (8 k-points, light settings) to 28 min (32 k-points, spin-polarised) on 32 vCPUs, summing to 98 min.", "The learned potential PET-OMat, finite-difference Hessian to precondition DFT's relaxation (64 atoms): 22 s on 4 vCPUs (AMD EPYC).", "VASP, vdW-DF3-opt2 relaxation (64 atoms, 8 k-points, spin-polarised, 6 steps): 41 min on 32 vCPUs (AMD EPYC).", "VASP, vdW-DF3-opt2 single point with band energies (64 atoms, 32 k-points, bands at 57 k-points, spin-polarised): 2.4 h on 32 vCPUs (AMD EPYC).", "Together these used 151 vCPU-hours."]}}